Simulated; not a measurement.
{"subject": "Diffusion of the Co vacancy along the coincidence interface of B20 CoSi(001) with O-terminated α-quartz SiO2(0001)", "series": ["Vacancies, alone or with a guest, diffusing along the coincidence interface of B20 CoSi(001) with O-terminated α-quartz SiO2(0001), in which the moving element changes", "Diffusion of the Co vacancy along interfaces of CoSi (B20), in which the liner or cap changes"], "method": "Plane-wave PAW r²SCAN, at a cutoff of 540 eV, with no spin–orbit coupling, zero-point energy, tunnelling or entropy. The periodic cell has 281 sites and one defect, 8.8 Å from its images. Its size is fixed, as are the atoms at its second interface, 11.4 Å away. The perfect crystal's cell has 128 sites, and meshes that are about as dense. A learned potential proposed the defect's forms and the hops between them, some of several atoms at once, from 4.5 Å into the CoSi, where heights are negative, to 1.0 Å beyond the interface. Any Si site of the SiO2 in that zone counted as the wire's do. An optimiser of ours then relaxed on r²SCAN's forces the forms that might be lowest, and the forms and saddles of the lowest routes, aiming at 0.03 eV/Å, on 3 k-points and with a Gaussian smearing of 0.25 eV. Those runs had no spin. Hops in which atoms pass from site to site in a ring round the cell, or that take an antisite about half its width from the rest of the defect, were left out. Each relaxed hop was traced from end to end, in steps that move no atom by more than about 1 Å, so a short one may have no points but its ends and its top. No frequencies were calculated. Each energy is a single point on 18 k-points, with a search for lower electronic states, extrapolated from a smearing of 0.15 eV. There the program solves a few k-points and interpolates to the rest, and the search's trials take a coarser mesh. The other methods are such single points on r²SCAN's deciding structures, on 18 k-points, scaled to their own volume of CoSi: PBEsol (510 eV, lengths × 1.0007) and RPBE (510 eV, lengths × 1.0174). Lengths, charges and moments are r²SCAN's. A route is a chain of hops that carries the defect on without end, at least partly along the named direction, and its migration barrier is its highest point over that defect's lowest form. Either element could hop into the vacancy, making antisites near it (up to three in the search's starts), so the defect is any such group that lacks one Co atom, and it travels whole. Routes that need a second vacancy are left out. The clean interface has the crystal's composition, and a strongly bound defect may mean that a real one doesn't. Each migration barrier counts from the lowest state in its own cell, so where the interface binds the mover it can have a higher one than the crystal and still carry more.", "known_errors": "In random cases without a gap, a second search, twice as hard and on another potential, changed the easiest direction's value by 0.03 eV on average (2% of the mean value), and by over 0.1 eV in 4 of 32, and the other direction's by 0.02 eV on average (1% of the mean value), and by over 0.1 eV in 3 of 32. In tests, mostly of metals' grain boundaries, a new search in a cell of about twice the area changed the easiest direction's value by 0.15 eV on average (8% of the mean value), and by over 0.1 eV in 7 of 12, and the other direction's by 0.13 eV on average (6% of the mean value), and by over 0.1 eV in 3 of 11. One ordered boundary or interface at 0 K isn't a real one, which is more disordered and has many routes. ", "lab_check": "This sort missed its lab check, of activation energies along wires' interfaces. Differences between liners or caps were off by 0.39 eV, or 128% of their measured size. Real liners and caps are often amorphous, and ours are crystals.", "clean_interface": {"method": "r²SCAN", "surface_cells_of_wire_and_partner": [8, 7], "angle_between_their_shortest_lattice_vectors_deg": 0.0, "wire_strain_percent": 0, "partner_principal_strains_percent": [2.9, 1.8], "wire_thickness_A": 11.4, "partner_thickness_A": 11.0, "wire_atoms_in_a_full_layer": 32, "wire_atoms_added_at_the_interface": 2, "wires_outer_layers": [{"atoms": 34, "spacing_from_the_partners_first_layer_A": 1.99}], "pairs_across_the_interface": {"Co-O": {"shortest_A": 1.89, "within_2.3_A": {"pairs_per_nm2": 2.6, "mean_A": 2.13}}, "Co-Si": {"shortest_A": 3.05}, "Si-O": {"shortest_A": 1.63, "within_2.12_A": {"pairs_per_nm2": 9.1, "mean_A": 1.69}}, "Si-Si": {"shortest_A": 2.9}}, "work_of_parting_one_layer_within_the_wire_J_m2": 3.19, "partner": "Every layer of it has distorted, by 0.24 to 0.76 Å.", "doubts": ["Some of these results are doubtful; see the notes after them."], "found_by": "learned potentials' searches over translations and the number of the wire's formula units, with the lowest forms relaxed in r²SCAN. The orientation and termination were chosen, and the interface was kept sharp.", "antisites": "The clean interface already has Si on a site of the crystal's Co (0.2 Å from the plane) and Co on a site of the crystal's Si (1.7 Å from the plane). Sites here are named by their atoms in the clean cell. So a guest or vacancy in such an atom's place is really on the other sublattice, and its binding includes that antisite's removal, while the other element in its place restores the crystal's order.", "notes_on_the_results": {"doubts": ["It has an electronic state 2.21 eV a cell below the one in which it was relaxed."]}}, "doubts": ["Some of these results are doubtful; see the notes after them."], "in_the_perfect_crystal": [{"defect": "the Co vacancy", "searched": {"PET-OMAT": {"starts": 277, "forms": 119, "paths": 27}, "r²SCAN": {"forms": 8, "paths": 1}}, "forms": [{"form": "A", "emptiest_Co_site_before_it_was_emptied": {"neighbours_A": {"Si": [2.29, 2.31, 2.31, 2.31, 2.4, 2.4, 2.4], "Co": [2.7, 2.7, 2.7, 2.7, 2.7, 2.7]}, "next_atom_beyond_those_A": 3.59, "Voronoi_volume_A3": 10.5}, "nearest_atom_to_that_site_now_A": 2.19, "over_the_lowest_form_eV": {"r²SCAN": 0.0}}, {"form": "B", "antisites": ["Co on Si, 2.4 Å from the empty site", "Si on Co, 2.7 Å from the empty site"], "element_of_the_empty_site": "Co", "emptiest_Co_site_before_it_was_emptied": {"neighbours_A": {"Si": [2.29, 2.31, 2.31, 2.31, 2.4, 2.4, 2.4], "Co": [2.7, 2.7, 2.7, 2.7, 2.7, 2.7]}, "next_atom_beyond_those_A": 3.59, "Voronoi_volume_A3": 10.5}, "nearest_atom_to_that_site_now_A": 2.13, "over_the_lowest_form_eV": {"r²SCAN": 3.42}}, {"form": "C", "antisites": ["Co on Si, 2.4 Å from the empty site", "Si on Co, 2.7 Å from the empty site"], "element_of_the_empty_site": "Co", "emptiest_Co_site_before_it_was_emptied": {"neighbours_A": {"Si": [2.29, 2.31, 2.31, 2.31, 2.4, 2.4, 2.4], "Co": [2.7, 2.7, 2.7, 2.7, 2.7, 2.7]}, "next_atom_beyond_those_A": 3.59, "Voronoi_volume_A3": 10.5}, "nearest_atom_to_that_site_now_A": 2.03, "over_the_lowest_form_eV": {"r²SCAN": 3.43}}, {"form": "D", "antisites": ["Si on Co, 4.5 Å from the empty site"], "element_of_the_empty_site": "Si", "emptiest_Si_site_before_it_was_emptied": {"neighbours_A": {"Co": [2.29, 2.31, 2.31, 2.31, 2.4, 2.4, 2.4], "Si": [2.71, 2.71, 2.71, 2.71, 2.71, 2.71]}, "next_atom_beyond_those_A": 3.59, "Voronoi_volume_A3": 10.6}, "nearest_atom_to_that_site_now_A": 2.33, "over_the_lowest_form_eV": {"r²SCAN": 3.54}}, {"form": "E", "antisites": ["Si on Co, 4.2 Å from the empty site"], "element_of_the_empty_site": "Si", "emptiest_Si_site_before_it_was_emptied": {"neighbours_A": {"Co": [2.29, 2.31, 2.31, 2.31, 2.4, 2.4, 2.4], "Si": [2.71, 2.71, 2.71, 2.71, 2.71, 2.71]}, "next_atom_beyond_those_A": 3.59, "Voronoi_volume_A3": 10.6}, "nearest_atom_to_that_site_now_A": 2.35, "over_the_lowest_form_eV": {"r²SCAN": 3.59}}, {"form": "F", "antisites": ["Co on Si, 2.4 Å from the empty site", "Si on Co, 3.9 Å from the empty site"], "element_of_the_empty_site": "Co", "emptiest_Co_site_before_it_was_emptied": {"neighbours_A": {"Si": [2.29, 2.31, 2.31, 2.31, 2.4, 2.4, 2.4], "Co": [2.7, 2.7, 2.7, 2.7, 2.7, 2.7]}, "next_atom_beyond_those_A": 3.59, "Voronoi_volume_A3": 10.5}, "nearest_atom_to_that_site_now_A": 2.14, "over_the_lowest_form_eV": {"r²SCAN": 3.67}}], "main_hops": [{"hop": 1, "between_forms": ["A", "A"], "atoms_that_move_A": [["Co", 2.61]], "Co_at_the_top": {"neighbours_A": {"Si": [2.07, 2.24, 2.27, 2.29, 2.38], "Co": [2.38]}, "next_atom_beyond_those_A": 2.94, "Voronoi_volume_A3": 12.6, "Bader_charge_e": -0.63, "moment_muB": 0.81}, "top_over_its_two_ends_eV": {"r²SCAN": [3.4, 3.4]}, "top_over_the_lowest_form_eV": {"r²SCAN": 3.4}}], "lowest_route_in_any_direction": {"hops_in_a_repeat": 2, "repeat_A": 4.38, "highest_hop": 1, "migration_barrier_eV": {"r²SCAN": 3.4, "PBEsol": 3.3, "RPBE": 3.02}}}], "at_the_interface": [{"defect": "the Co vacancy", "searched": {"PET-MAD": {"starts": 818, "forms": 350, "paths": 658}, "r²SCAN": {"forms": 64, "paths": 30, "further_tops_looked_at": 7}}, "forms": [{"form": "A", "emptiest_Co_site_before_it_was_emptied": {"height_A": -1.37, "neighbours_A": {"Si": [2.16, 2.22, 2.24]}, "next_atom_beyond_those_A": 2.5, "Voronoi_volume_A3": 13.3}, "nearest_atom_to_that_site_now_A": 1.76, "over_the_lowest_form_eV": {"r²SCAN": 0.0}}, {"form": "B", "antisites": ["Si on Co, 5.1 Å from the empty site"], "atoms_between_sites": ["Co"], "element_of_the_empty_site": "Co", "emptiest_Co_site_before_it_was_emptied": {"height_A": -1.37, "neighbours_A": {"Si": [2.16, 2.22, 2.24]}, "next_atom_beyond_those_A": 2.5, "Voronoi_volume_A3": 13.3}, "nearest_atom_to_that_site_now_A": 1.74, "host_atoms_well_off_their_sites": 1, "over_the_lowest_form_eV": {"r²SCAN": 0.27}}, {"form": "C", "emptiest_Co_site_before_it_was_emptied": {"height_A": -1.37, "neighbours_A": {"Si": [2.16, 2.22, 2.24]}, "next_atom_beyond_those_A": 2.5, "Voronoi_volume_A3": 13.3}, "nearest_atom_to_that_site_now_A": 1.91, "over_the_lowest_form_eV": {"r²SCAN": 0.3}}, {"form": "D", "emptiest_Co_site_before_it_was_emptied": {"height_A": -1.32, "neighbours_A": {"O": [2.2], "Si": [2.2, 2.28, 2.38, 2.57], "Co": [2.53, 2.7, 2.71]}, "next_atom_beyond_those_A": 2.79, "Voronoi_volume_A3": 12.3}, "nearest_atom_to_that_site_now_A": 1.95, "over_the_lowest_form_eV": {"r²SCAN": 0.38}}, {"form": "E", "antisites": ["Co on Si, 4.4 Å from the empty site", "Si on Co, 4.4 Å from the empty site"], "atoms_between_sites": ["Si", "Si"], "element_of_the_empty_site": "Si", "emptiest_Si_site_before_it_was_emptied": {"height_A": -3.33, "neighbours_A": {"Co": [2.2, 2.22, 2.25, 2.31, 2.35, 2.39, 2.4], "Si": [2.48, 2.58, 2.62, 2.7]}, "next_atom_beyond_those_A": 3.33, "Voronoi_volume_A3": 9.9}, "nearest_atom_to_that_site_now_A": 1.42, "host_atoms_well_off_their_sites": 2, "over_the_lowest_form_eV": {"r²SCAN": 0.39}}, {"form": "F", "atoms_between_sites": ["Si"], "element_of_the_empty_site": "Si", "emptiest_Si_site_before_it_was_emptied": {"height_A": -3.33, "neighbours_A": {"Co": [2.2, 2.22, 2.25, 2.31, 2.35, 2.39, 2.4], "Si": [2.48, 2.58, 2.62, 2.7]}, "next_atom_beyond_those_A": 3.33, "Voronoi_volume_A3": 9.9}, "nearest_atom_to_that_site_now_A": 1.48, "host_atoms_well_off_their_sites": 1, "over_the_lowest_form_eV": {"r²SCAN": 0.47}}, {"form": "G", "emptiest_Co_site_before_it_was_emptied": {"height_A": -1.33, "neighbours_A": {"Si": [2.19, 2.22, 2.34, 2.38, 2.74], "Co": [2.39, 2.49, 2.54]}, "next_atom_beyond_those_A": 3.11, "Voronoi_volume_A3": 13.2}, "nearest_atom_to_that_site_now_A": 1.77, "host_atoms_well_off_their_sites": 1, "over_the_lowest_form_eV": {"r²SCAN": 0.48}}, {"form": "H", "emptiest_Co_site_before_it_was_emptied": {"height_A": -1.09, "neighbours_A": {"O": [2.23], "Si": [2.23, 2.36, 2.37, 2.44], "Co": [2.65, 2.67, 2.71]}, "next_atom_beyond_those_A": 2.93, "Voronoi_volume_A3": 13.8}, "nearest_atom_to_that_site_now_A": 1.78, "host_atoms_well_off_their_sites": 2, "over_the_lowest_form_eV": {"r²SCAN": 0.49}}], "main_hops": [], "lowest_route_along_[100]": "None was finished.", "lowest_route_along_[010]": "None was finished."}], "no_result": "These searches give no migration barrier along the interface.", "notes_on_the_results": {"doubts": ["For the Co vacancy, at the interface: in r²SCAN, PBEsol and RPBE, the cell without the defect is magnetic, which may be an artefact.", "For the Co vacancy, at the interface: the final single point at its lowest form is magnetic, which lowers it by 2.41 eV in r²SCAN, 0.10 eV in PBEsol and 0.30 eV in RPBE, and it wasn't relaxed in that state.", "For the Co vacancy, in the perfect crystal: the final single point at its highest point in any direction may be in another electronic state than the one that was relaxed, or differ by its mesh. Its largest force is 0.56 eV/Å.", "r²SCAN gives CoSi moments here that are probably that functional's error, and which have moved its values at such interfaces by up to about 30%. So the other methods are the better guide."]}, "run_times": ["search for forms and paths on the learned potential PET-MAD (280 atoms): 30,889 s on 16 vCPUs (Intel Xeon).", "r²SCAN relaxations of forms, paths and saddles in the DFT code, 125 runs (280 atoms): 57 to 8,312 s each on 16 vCPUs (AMD EPYC, AMD EPYC 9755, Intel Xeon, Intel Xeon 6975P-C, Intel Xeon Platinum 8488C).", "search for forms and paths on the learned potential PET-MAD, 8 runs (280 atoms): 1,951 to 16,778 s each on 8 vCPUs (AMD EPYC, Intel Xeon).", "r²SCAN single point, with a search for lower electronic states, in the DFT code, 8 runs (280 atoms): 399 to 653 s each on one H100.", "PBEsol stresses of the perfect crystal, for its lattice, in the DFT code (8 atoms): 11 s on 16 vCPUs (AMD EPYC).", "PBEsol single point, with a search for lower electronic states, in the DFT code (280 atoms): 103 s on one H100.", "RPBE stresses of the perfect crystal, for its lattice, in the DFT code (8 atoms): 11 s on 16 vCPUs (AMD EPYC).", "RPBE single point, with a search for lower electronic states, in the DFT code (280 atoms): 189 s on one H100.", "r²SCAN single point, with a search for lower electronic states, in the DFT code, 9 runs (127 to 281 atoms): 37 to 598 s each on one H200.", "PBEsol single point, with a search for lower electronic states, in the DFT code, 4 runs (127 to 281 atoms): 23 to 128 s each on one H200.", "RPBE single point, with a search for lower electronic states, in the DFT code, 4 runs (127 to 281 atoms): 24 to 135 s each on one H200.", "search for forms and paths on the learned potential PET-OMAT, 3 runs (127 atoms): 3 to 1,088 s each on 8 vCPUs (AMD EPYC).", "r²SCAN relaxations of forms, paths and saddles in the DFT code, 6 runs (127 atoms): 257 to 647 s each on 8 vCPUs (AMD EPYC)."]}